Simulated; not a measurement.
{"formula": "Sr3BiMnO6", "space_group": "P2_1/c", "property": "relaxed structure and formation energy", "method": {"name": "r²SCAN+U (U = 1.7 eV on Mn)", "program": "dft", "known_error": "On oxides and halides with a U in our tests, it missed measured formation enthalpies by 0.03 eV per atom and volumes by 1% on average. Its competing phases and elements may have used any of our builds. Put on one zero, their energies agreed within 0.13 meV per atom in nine of ten, but about one magnetic run in fifty ended in another state."}, "notes": ["A learned potential took the relaxation's first steps, and DFT finished it. No distortion of lower symmetry was looked for, except any that an order of spins or orbitals brings, so the crystal may be unstable against one.", "The values with spin–orbit coupling rest on a further run, with no atom moved and the spins started along c. All the others leave it out. In our tests on four compounds of Pb, formation energies lay 0.12 eV per atom below measured enthalpies on average without the coupling, and 0.03 below with it.", "The hull is built from a list of measured and predicted phases of these elements, in the same method. Most of those were relaxed by a learned potential and then loosely by DFT, which in a few left the potential's cell as it was.", "The energies of the metals with a U, and of O₂, F₂ and Cl₂, each have a shift that is fitted to measured formation enthalpies.", "A label such as Sr1 counts that element's sites, in the structure's order.", "The formation energy is relative to fcc Sr (ferromagnetic in r²SCAN, unlike the real metal; the moments lower that metal by about 8 meV per Sr atom), rhombohedral Bi, Mn's fitted energy and O₂'s fitted energy.", "Our list of phases has no other structure of this formula, so none was compared.", "The relaxed crystal is itself among the listed phases, one from the Materials Project.", "In our tests on oxides, the gap in r²SCAN with a U missed measured ones by 0.5 eV on average, and was about as often too wide as too narrow.", "r²SCAN+U can choose the wrong magnetic order, or give one to a crystal that really has none."], "caution": "Some of these results are doubtful; see the notes after them.", "structure": {"cell": {"a": 5.282, "b": 24.058, "c": 7.469, "beta": 134.74}, "sites": [["Sr", "4e", 0.2527, 0.0569, 0.2615], ["Sr", "4e", 0.2357, 0.6715, 0.2286], ["Sr", "4e", 0.2386, 0.6723, 0.7301], ["Bi", "4e", 0.2555, 0.0589, 0.7454], ["Mn", "4e", 0.2631, 0.2447, 0.2694], ["O", "4e", 0.1586, 0.5621, 0.1502], ["O", "4e", 0.2752, 0.1455, 0.7789], ["O", "4e", 0.2592, 0.1542, 0.2638], ["O", "4e", 0.2632, 0.2493, 0.5196], ["O", "4e", 0.2365, 0.7507, 0.4802], ["O", "4e", 0.3288, 0.5525, 0.7417]], "relaxed_in": "r²SCAN+U (U = 1.7 eV on Mn)", "before_relaxation": {"source": "a calculated one from the Materials Project", "space_group": "P2_1/c", "cell": {"a": 5.385, "b": 24.019, "c": 7.627, "beta": 134.87}, "sites": [["Sr", "4e", 0.2473, 0.0562, 0.254], ["Sr", "4e", 0.2505, 0.6731, 0.2473], ["Sr", "4e", 0.2519, 0.6723, 0.7487], ["Bi", "4e", 0.2484, 0.0584, 0.7307], ["Mn", "4e", 0.2492, 0.2447, 0.2504], ["O", "4e", 0.1688, 0.5617, 0.1684], ["O", "4e", 0.2491, 0.1491, 0.7553], ["O", "4e", 0.2493, 0.1536, 0.2484], ["O", "4e", 0.2494, 0.2491, 0.5003], ["O", "4e", 0.251, 0.7494, 0.5002], ["O", "4e", 0.33, 0.5551, 0.7508]]}}, "values": {"formation_energy_eV_per_atom": -2.547, "energy_above_hull_meV_per_atom": 0, "band_gap_eV": 1.43, "gap_is_direct": false, "least_direct_gap_eV": 1.62, "density_g_per_cm3": 6.14, "volume_Å3_per_atom": 15.32, "magnetic_order": "antiferromagnetic", "kind_of_order_is_decided_in_this_method": true, "net_moment_μB_per_formula_unit": 0.0, "formation_energy_with_spin_orbit_eV_per_atom": -2.515, "band_gap_with_spin_orbit_eV": 1.42, "dimensions_of_bonding": 3, "is_polar": false, "nearest_neighbours_Å": {"Mn–O": 1.87, "Bi–O": 2.09, "Sr–O": 2.34}, "neighbours": {"Sr1": "6 O (1 at 2.34 and 5 at 2.67 to 2.71 Å) [SrO₆ octahedron, uneven bonds, angles 71 to 109°]", "Sr2 and Sr3": "9 O at 2.63 to 2.91 Å", "Bi": "4 O (3 at 2.09 to 2.13 and 1 at 2.95 Å) [BiO₃ trigonal pyramid; 2 more O at 3.16 to 3.21 Å]", "Mn": "6 O (4 at 1.87 to 1.88, 1 at 2.18 and 1 at 2.64 Å) [MnO₆ octahedron, uneven bonds, angles 86 to 94°]", "O1": "2 Bi at 2.10 and 2.95 Å and 3 Sr (1 at 2.66, 1 at 2.68 and 1 at 2.69 Å)", "O2": "1 Bi at 2.09 Å, 1 Mn at 2.64 Å and 4 Sr (2 at 2.69, 1 at 2.74 and 1 at 2.76 Å)", "O3": "1 Mn at 2.18 Å and 5 Sr (1 at 2.34 and 4 at 2.66 to 2.72 Å)", "O4 and O5": "2 Mn at 1.87 to 1.88 Å (179° apart) and 4 Sr at 2.63 to 2.68 Å", "O6": "1 Bi at 2.13 Å and 4 Sr at 2.67 to 2.91 Å"}, "shortest_distances_of_other_pairs_Å": {"Sr–Mn": 3.17, "Sr–Bi": 3.6, "Sr–Sr": 3.73, "Mn–Mn": 3.74, "Bi–Bi": 3.85}, "lowest_mixture_of_other_formulas": [{"formula": "Sr6Mn3O11", "space_group": "Immm", "share_of_atoms": 0.606, "formation_energy_eV_per_atom": -2.765, "structure_is_from": "our own calculations"}, {"formula": "Sr2Bi2O5", "space_group": "Pnma", "share_of_atoms": 0.364, "formation_energy_eV_per_atom": -2.212, "structure_is_from": "the Materials Project"}, {"formula": "SrO", "space_group": "Fm-3m", "share_of_atoms": 0.02, "formation_energy_eV_per_atom": -3.05, "structure_is_from": "the Materials Project"}, {"formula": "Bi", "share_of_atoms": 0.01}], "energy_above_that_mixture_meV_per_atom": -5}, "notes_on_the_results": {"notes": ["Through its 6 O, Sr1 shares edges with 6 Sr and 2 Bi, and corners with 5 Sr (Sr–O–Sr 159 to 162°), 3 Bi and 1 Mn. Through its 9 O, Sr2 shares faces with 5 Sr and 4 Mn, edges with 2 Sr and 1 Bi, and corners with 8 Sr and 2 Bi. Through its 9 O, Sr3 shares faces with 5 Sr and 4 Mn, edges with 2 Sr and 1 Bi, and corners with 9 Sr and 1 Bi. Through its 4 O, Bi shares edges with 4 Sr and 1 Bi, and corners with 6 Sr and 1 Mn. Through its 6 O, Mn shares faces with 8 Sr, and corners with 1 Sr, 1 Bi and 4 Mn (Mn–O–Mn 179°).", "Occupations of the d shells' natural orbitals, out of 1 for each spin, with U = 1.7 eV on Mn: Mn, majority 0.99 × 3, 0.97, 0.41 and minority 0.26, 0.15, 0.13, 0.11, 0.10.", "The electrons with a U may settle in several states, and this is the lowest that a search found in this cell.", "The band gap is indirect, from the zone-boundary point k = (0.5, 0, −0.5) to Γ. The least direct gap lies at Γ. Here k is in the reciprocal axes of the conventional cell."]}, "run_times": {"relaxation_and_ground_state": ["The learned potential PET-OMat, first guess at the structure, which DFT may not use (44 atoms): 13 s on 4 vCPUs (Intel Xeon).", "r²SCAN+U single point, 21 runs (spin-polarised): from 21 s (44 atoms, 12 k-points, light settings) to 2.4 min (44 atoms, 160 k-points) on 16 vCPUs (AMD EPYC), summing to 17 min.", "r²SCAN+U search for the lowest filling of the orbitals, 2 runs (44 atoms, 9 k-points, spin-polarised, light settings): 33 to 57 s each on 16 vCPUs (AMD EPYC).", "r²SCAN+U relaxation, 3 runs (44 atoms, spin-polarised, 6 steps): from 72 s (18 k-points) to 4.5 min (160 k-points) on 16 vCPUs (AMD EPYC), summing to 8.7 min.", "r²SCAN+U single point with band energies, 4 runs (44 atoms, spin-polarised): from 31 s (12 k-points, bands at 13 k-points) to 3.1 min (60 k-points, bands at 66 k-points) on 16 vCPUs (AMD EPYC), summing to 7.8 min.", "r²SCAN+U+SOC single point with band energies (44 atoms, 12 k-points, bands at 13 k-points): 95 s on 16 vCPUs (AMD EPYC).", "Together these used 9.8 vCPU-hours."]}}